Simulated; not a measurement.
{"formula": "Ca2(C2O4)Cl2·2H2O", "space_group": "C2/m", "property": "Seebeck coefficient against doping and temperature", "of": {"carriers": "holes"}, "method": {"name": "Boltzmann equation at a constant relaxation time, on r²SCAN's bands with spin–orbit coupling", "program": "The DFT code and BoltzTraP2 26.3.1", "known_error": "In our only tests with gaps over 1 eV in r²SCAN, on three oxides and TiCoSb, whose gaps reach 2.2 eV, it fell short of all 14 measured coefficients, typically by a third."}, "notes": ["BoltzTraP2 interpolated the bands from 183 k-points that symmetry leaves distinct, and misses further points near the edges by about 2 meV.", "Each mass is that of one parabolic band with as many holes and the same conductivity or Seebeck coefficient.", "The values without an axis are for grains of all orientations side by side. In so low a symmetry the axes are the conductivity's principal ones, which are found anew at each doping and temperature.", "While one sign of carrier conducts, the coefficient depends on how the relaxation time changes with energy, and not on its length. The second set of values has scattering in proportion to the density of states, which in doped crystals missed measurements by more, nearly always falling short, and sometimes had the wrong sign.", "Doping only moves the Fermi level in the static crystal's bands, which is crude at 10²¹ per cm³. Phonon drag and polarons are left out, and whether the crystal can be so doped or so heated isn't calculated.", "The remaining notes are on the crystal's structure and ground state.", "The gap in r²SCAN is typically 20 to 30% too narrow, by our tests."], "caution": "Some of these results are doubtful; see the notes after them.", "structure": {"cell": {"a": 9.779, "b": 7.346, "c": 6.931, "beta": 130.84}, "sites": [["Ca", "4i", 0.1364, 0, 0.8866], ["H", "8j", 0.0903, 0.2722, 0.5282], ["C", "4g", 0, 0.3942, 0], ["O", "4h", 0, 0.1895, 0.5], ["O", "8j", 0.1108, 0.3178, 0.9916], ["Cl", "4i", 0.2362, 0, 0.3784]], "relaxed_in": "r²SCAN", "starting_structure": "a measured one from the Crystallography Open Database"}, "values": {"net_doping_per_cm3": [1e+18, 1e+19, 1e+20, 1e+21], "seebeck_coefficient_microvolt_per_K": {"300 K": [777, 579, 381, 184], "600 K": [816, 617, 418, 217], "900 K": [834, 635, 437, 236]}, "seebeck_coefficient_with_scattering_by_density_of_states_microvolt_per_K": {"300 K": [760, 562, 365, 187], "600 K": [862, 664, 466, 272], "900 K": [882, 684, 485, 285]}, "seebeck_coefficient_by_axis_microvolt_per_K": {"best conducting": {"300 K": [780, 582, 384, 188], "600 K": [820, 622, 423, 223], "900 K": [839, 640, 442, 241]}, "second": {"300 K": [766, 568, 369, 170], "600 K": [797, 599, 400, 197], "900 K": [814, 616, 417, 215]}, "third": {"300 K": [772, 573, 375, 176], "600 K": [802, 604, 405, 202], "900 K": [816, 618, 419, 217]}}, "conductivity_over_relaxation_time_1e18_per_ohm_m_s": {"300 K": [0.0051, 0.051, 0.5, 4.6], "600 K": [0.0035, 0.035, 0.35, 3.3], "900 K": [0.0028, 0.028, 0.28, 2.7]}, "conductivity_over_relaxation_time_by_axis_1e18_per_ohm_m_s": {"best conducting": {"300 K": [0.011, 0.11, 1.1, 10], "600 K": [0.0081, 0.081, 0.81, 7.7], "900 K": [0.0067, 0.067, 0.67, 6.4]}, "second": {"300 K": [0.0022, 0.022, 0.22, 2.0], "600 K": [0.0014, 0.014, 0.14, 1.2], "900 K": [0.001, 0.01, 0.1, 0.93]}, "third": {"300 K": [0.0016, 0.016, 0.16, 1.5], "600 K": [0.0011, 0.011, 0.11, 0.97], "900 K": [0.0008, 0.008, 0.079, 0.74]}}, "fermi_level_below_the_valence_band_top_eV": {"300 K": [-0.18, -0.12, -0.06, 0.0], "600 K": [-0.41, -0.29, -0.17, -0.05], "900 K": [-0.65, -0.47, -0.29, -0.1]}, "conductivity_mass_in_electron_masses": {"300 K": [5.6, 5.6, 5.6, 6.2], "600 K": [8.0, 8.0, 8.0, 8.5], "900 K": [9.9, 9.9, 10, 10]}, "seebeck_mass_in_electron_masses": {"300 K": [9.0, 9.0, 9.0, 8.4], "600 K": [6.1, 6.1, 6.0, 5.6], "900 K": [4.6, 4.6, 4.6, 4.3]}, "highest_power_factor_over_relaxation_time_1e10_W_per_m_K2_s": {"300 K": 16, "600 K": 16, "900 K": 15}, "doping_at_that_power_factor_per_cm3": {"300 K": 1e+21, "600 K": 1e+21, "900 K": 1e+21}, "seebeck_coefficient_at_that_power_factor_microvolt_per_K": {"300 K": 187, "600 K": 217, "900 K": 236}, "gap_of_these_bands_eV": 4.07}, "ground_state": {"method": "r²SCAN", "program": "dft", "energy_above_hull_meV_per_atom": 2, "magnetic_order": "none"}, "notes_on_the_results": {"notes": ["The holes are so heavy that they may hop rather than move in bands, which the calculation assumes.", "The bands have a gap of 4.07 eV, against a gap of 4.07 eV without spin–orbit coupling.", "Within 0.3 eV of their top, the valence bands have maxima at a point near k = (0.56, 0.36, −0.25) (4 valleys), at the zone-boundary point k = (1, 0, 0) (one valley, 0.03 eV lower) and at a point near k = (0.39, 0, −0.35) (2 valleys, 0.28 eV lower). Here k is in the reciprocal axes of the conventional cell. Valleys with a barrier of under 15 meV between them count as one.", "The highest power factor is sought among the dopings of 10¹⁷ to 10²¹ per cm³ that give the coefficient the carriers' own sign, and leave the Fermi level within 0.5 eV of the gap. At 600 and 900 K it is still rising at one of those limits."]}, "run_times": {"this_property": ["r²SCAN+SOC single point with band energies, 2 runs (16 atoms, 45 k-points): 17 s (bands at 63 k-points) and 36 s (bands at 160 k-points) on 16 vCPUs (Intel Xeon).", "BoltzTraP2, band interpolation and Boltzmann transport (16 atoms, 9 bands, 183 irreducible k-points): 6 s on 4 vCPUs (AMD EPYC).", "BoltzTraP2, band interpolation and search for valleys (16 atoms, 9 bands, 183 irreducible k-points): 2 s on 4 vCPUs (AMD EPYC).", "Together these used 15 vCPU-minutes."]}}